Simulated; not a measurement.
{"title": "SiF₄(g) → SiF₃* + F*, at the two atoms of one dimer (bare Si and bare Si) on otherwise Cl-covered Si(001)-2×1", "sort": "dissociative adsorption", "process": "epitaxy on Si from the vapour, or its doping, pretreatment or contamination", "equation": "SiF₄(g) → SiF₃* + F*", "surface": "Cl-covered Si(001)-2×1: rows of dimers, eight to a cell. Each dangling bond bears Cl, except at the reacting site. The site is the two atoms of one dimer (Si and Si), which are bare. What it costs to uncover a site isn't counted. In the equation, * marks a group on the surface.", "molecules": ["silicon tetrafluoride"], "series": [{"series": "dissociative adsorption, as the reaction changes (crystal: Si; face: (001)-2×1; cover of the other sites: Cl; at the two atoms of one dimer (bare Si and bare Si))", "what_changes": "the reaction", "here": "SiF₄(g) → SiF₃* + F*"}, {"series": "dissociative adsorption, as the cover of the other sites changes (reaction: SiF₄(g) → SiF₃* + F*; crystal: Si; face: (001)-2×1; at the two atoms of one dimer (bare Si and bare Si))", "what_changes": "the cover of the other sites", "here": "Cl"}], "method": {"slab": "The slab has 7 atomic layers, and was built at the bulk's r²SCAN+rVV10 lattice constants. Its lowest two layers are held, as is the underside's ending of H. The top's reconstruction and cover were chosen, and weren't tested against others. For this record DFT relaxed all but the 64 held atoms of the slab's 158 (Si₁₁₂H₃₂Cl₁₄), in a periodic cell of 15.37 by 15.37 Å at 90° (2.36 nm²) that is 27.5 Å high. Any DFT that went into making the slab beforehand, as for its lattice constants, was done in our DFT code, another plane-wave PAW code.", "dft": "Plane-wave PAW DFT in VASP 6.6.1, with a cutoff of 500 eV, the single k-point (0.25, 0.25), Gaussian smearing of 0.02 eV and a dipole correction. Each gas is one molecule in a box, at the same cutoff. The PAW datasets are VASP's Cl_h, F_GW_new, H_GW and Si, whose projectors are applied in real space on slabs. Structures were converged on r²SCAN+rVV10's own forces, to 0.03 eV/Å unless a doubt says otherwise, by our optimiser, in which a learned potential only chooses the next point. Each energy is then a single point from a fresh start, with its total moment held at a whole number. Where a closed shell on a slab had orbitals that polarise easily, or a narrow gap, a start with opposed moments was tried too, and a triplet if that won, if the gap was narrow or, in r²SCAN+rVV10, if one atom had filled and empty levels close together. A molecule with a small gap was tried at other total moments. Other methods began from r²SCAN+rVV10's moments, and on a slab kept an open shell's total. The lowest state is given, and that search can miss a lower one. The values in HSE06-D3(BJ), rev-vdW-DF2 and RPBE are such single points on r²SCAN+rVV10's structures, and not those methods' own minima or saddles. RPBE has no dispersion term, so can put a state that dispersion binds, as it does a large adsorbed molecule, far too high. Short launches in RPBE start each run, seed its spins, and print the charges of r²SCAN+rVV10's orbitals, which they then hold still. Their energies and forces, of which VASP can warn, aren't used.", "search": "Paths were searched with the potential PET-MAD (PET-MAD-S 1.6, learned from r²SCAN without spin), with D3(BJ) added. From 2 choices of reacting atoms it relaxed 97 poses with the bonds half made, tried to climb from 3 of them to saddles, and drove the bonds from 10 other starts, and found 10 paths, repeats included. One of the lowest paths was then tried in DFT. Each saddle has a negative curvature in DFT, and was followed down on both sides. A lower path, or another reaction altogether, may exist. Any barrier between the gas and the path's start wasn't searched for in DFT.", "clusters": "A value “on a cluster” is the slab's in HSE06-D3(BJ), plus the named method's less HSE06-D3(BJ)'s on H12F4Si10, which is cut from each structure around the reacting atoms, with H on its 12 cut bonds. A gas is its own cluster. Those runs are PySCF's, all-electron and scalar-relativistic (X2C), with density fitting and no counterpoise correction. The functionals are in x2c-TZVPPall with added diffuse functions, and the VV10 and rVV10 terms are evaluated on densities that were converged without them. Whatever the cluster leaves out, such as most of a molecule's binding by dispersion, stays the hybrid's. As a test of the cut, the change from r²SCAN+rVV10 to HSE06-D3(BJ) in the barrier differs by 0.05 eV between cluster and slab, or 13% of that value. In six other cases, ωB97M-V's values on a cluster lay a mean 0.07 eV (6%) from its values on the whole slab in our DFT code, mostly binding more, and 0.19 eV (25%) for one adsorption.", "zero_point_terms": "They are harmonic, from the vibrations of 11 atoms at and around the reacting bonds, with all the others held. Each is for r²SCAN+rVV10's own states, and needn't suit a method whose value is between others. DFT's are from central differences of 0.03 Å, which soften the turning of an X–H, so that a free H₂'s or HF's reads up to about 200i cm⁻¹. "}, "known_errors": ["This sort of step missed our check against measurements. Against 3 measured activation energies of hydrides' and HCl's sticking on Si(001) and Ge(001), with zero-point terms added and the lowest of our mechanisms for each, r²SCAN+rVV10 was off by 0.33 eV on average (98% of their mean size), and too low in each. On the same structures the error was 0.26 eV (77%) in HSE06-D3(BJ), 0.21 eV (62%) in rev-vdW-DF2, 0.19 eV (57%) in RPBE. An apparent activation energy of sticking is only a rough measure of the saddle's energy from the gas. These checks, and any counts of repeated searches, are from calculations in our DFT code, another code. On our DFT code's structures for 81 cases, VASP's barriers and energies differed from that code's by a mean 0.016 eV in r²SCAN+rVV10 (1.4% of their mean size), by 0.009 eV or less in HSE06-D3(BJ) and RPBE (under 1%), and by 0.031 eV in rev-vdW-DF2 (3%). In the 38 quickest of 64 cases that were repeated whole, r²SCAN+rVV10's values differed by a median 0.013 eV (1%). But three of those searches ended with another path or site, and had values up to fourfold, or 1.5 eV, apart.", "In 94 random steps of this kind, a second search with two to four times the tries found a path more than 0.1 eV lower, or one with no barrier, in 6, where barriers averaged 1.0 eV. Six slower ones hadn't ended, and neither search can find a mechanism that wasn't among its routes.", "In our DFT code, a finer k-mesh moved barriers and reaction energies by under 0.01 eV on average (under 1%), and by 0.17 eV at most.", "Energies are electronic ones, extrapolated to no smearing, with no zero-point, thermal or entropy terms and no spin–orbit coupling. They hold for this slab and coverage, and the slab's size wasn't varied for this case."], "reacting_bonds": {"site_and_mechanism": "SiF₃ goes to a surface Si atom and F to the other", "bonds_to_form": ["Si159–Si12", "F160–Si11"], "bonds_to_break": ["Si159–F160"]}, "outcome": "One saddle was found on the path.", "values": [{"quantity": "barrier", "definition": "The energy of the saddle less that of the path's start.", "eV": {"r²SCAN+rVV10": 0.4, "HSE06-D3(BJ)": 0.47, "rev-vdW-DF2": 0.43, "RPBE": 0.69, "ωB97M-V on a cluster": 0.44}, "agreement": "The slab's 3 methods with dispersion span 0.07 eV, or 17% of r²SCAN+rVV10's value.", "zero_point_term_to_add_eV": {"r²SCAN+rVV10": 0.0}}, {"quantity": "saddle's energy from the gas", "definition": "The energy of the saddle less that of the reactants apart. It's negative where the saddle lies below the gas's level.", "eV": {"r²SCAN+rVV10": 0.08, "HSE06-D3(BJ)": 0.11, "rev-vdW-DF2": 0.13, "RPBE": 0.81, "ωB97M-V on a cluster": 0.07}, "agreement": "The slab's 3 methods with dispersion agree on the sign, and span 0.05 eV. RPBE, without dispersion, has the same sign as r²SCAN+rVV10.", "zero_point_term_to_add_eV": {"r²SCAN+rVV10": 0.01}}, {"quantity": "reverse barrier", "definition": "The energy of the saddle less that of the path's end.", "eV": {"r²SCAN+rVV10": 1.89, "HSE06-D3(BJ)": 1.92, "rev-vdW-DF2": 1.77, "RPBE": 1.82, "ωB97M-V on a cluster": 1.85}, "agreement": "The slab's 3 methods with dispersion span 0.15 eV, or 8% of r²SCAN+rVV10's value.", "zero_point_term_to_add_eV": {"r²SCAN+rVV10": -0.02}}, {"quantity": "largest rise", "definition": "Each method's own largest rise from one state to a later one, between the reactants and the products, among the states that it calculated. In r²SCAN+rVV10 it's from the path's start to the saddle.", "eV": {"r²SCAN+rVV10": 0.4, "HSE06-D3(BJ)": 0.47, "rev-vdW-DF2": 0.43, "RPBE": 0.81, "ωB97M-V on a cluster": 0.44}, "agreement": "The slab's 3 methods with dispersion span 0.07 eV, or 17% of r²SCAN+rVV10's value.", "zero_point_term_to_add_eV": {"r²SCAN+rVV10": 0.0}}, {"quantity": "adsorption energy", "definition": "The energy of the path's start less that of the reactants apart. It's negative where the gas binds, before it reacts. Only places near the reacting sites were searched.", "eV": {"r²SCAN+rVV10": -0.33, "HSE06-D3(BJ)": -0.36, "rev-vdW-DF2": -0.3, "RPBE": 0.12, "ωB97M-V on a cluster": -0.37}, "agreement": "The slab's 3 methods with dispersion agree on the sign, and span 0.06 eV, or 18% of r²SCAN+rVV10's value. RPBE, without dispersion, has the opposite sign to r²SCAN+rVV10.", "zero_point_term_to_add_eV": {"r²SCAN+rVV10": 0.01}}, {"quantity": "reaction energy", "definition": "The energy of the path's end less that of the reactants apart. It's negative where the step releases energy. The product is the minimum in which this path ends, and may not be the lowest.", "eV": {"r²SCAN+rVV10": -1.82, "HSE06-D3(BJ)": -1.81, "rev-vdW-DF2": -1.64, "RPBE": -1.01, "ωB97M-V on a cluster": -1.78}, "agreement": "The slab's 3 methods with dispersion agree on the sign, and span 0.18 eV, or 10% of r²SCAN+rVV10's value. RPBE, without dispersion, has the same sign as r²SCAN+rVV10.", "zero_point_term_to_add_eV": {"r²SCAN+rVV10": 0.02}}], "rate_constants": {"about": "log₁₀ of rates in s⁻¹ over one saddle at one site, by harmonic transition-state theory. Each takes its method's energies, and r²SCAN+rVV10's quantum vibrations of the atoms that the zero-point terms cover, with those under 50 cm⁻¹ raised to that. The spread is that of the methods with dispersion. It isn't the whole error, since tunnelling, other paths, anharmonic motion and the other atoms' entropy are left out. None is given where a barrier is too low for the theory, or from a molecule that the method binds by under 3kT. They haven't been checked against measurements, and aren't rates of growth or etching.", "tables": [{"of": "From the gas over the saddle. It's for a free site and an ideal gas at 1 Torr, and holds while adsorbed molecules mostly desorb again. None is given where they would mostly fill the site.", "rates": [{"celsius": 400, "log10_per_second": {"r²SCAN+rVV10": 0.7, "HSE06-D3(BJ)": 0.4, "rev-vdW-DF2": 0.3, "RPBE": -4.9, "ωB97M-V on a cluster": 0.7}, "spread_in_decades": 0.4}, {"celsius": 600, "log10_per_second": {"r²SCAN+rVV10": 1.0, "HSE06-D3(BJ)": 0.8, "rev-vdW-DF2": 0.7, "RPBE": -3.3, "ωB97M-V on a cluster": 1.0}, "spread_in_decades": 0.3}, {"celsius": 800, "log10_per_second": {"r²SCAN+rVV10": 1.2, "HSE06-D3(BJ)": 1.1, "rev-vdW-DF2": 1.0, "RPBE": -2.2, "ωB97M-V on a cluster": 1.3}, "spread_in_decades": 0.3}, {"celsius": 1000, "log10_per_second": {"r²SCAN+rVV10": 1.4, "HSE06-D3(BJ)": 1.3, "rev-vdW-DF2": 1.2, "RPBE": -1.5, "ωB97M-V on a cluster": 1.5}, "spread_in_decades": 0.3}]}, {"of": "From the path's start over the saddle. The molecule can desorb instead, so this doesn't rank gases by how readily they react.", "rates": [{"celsius": 400, "log10_per_second": {"r²SCAN+rVV10": 8.3, "HSE06-D3(BJ)": 7.8, "rev-vdW-DF2": 8.1, "RPBE": null, "ωB97M-V on a cluster": 8.1}, "spread_in_decades": 0.5}, {"celsius": 600, "log10_per_second": {"r²SCAN+rVV10": 9.0, "HSE06-D3(BJ)": 8.6, "rev-vdW-DF2": 8.9, "RPBE": null, "ωB97M-V on a cluster": 8.8}, "spread_in_decades": 0.4}, {"celsius": 800, "log10_per_second": {"r²SCAN+rVV10": 9.4, "HSE06-D3(BJ)": 9.1, "rev-vdW-DF2": 9.3, "RPBE": null, "ωB97M-V on a cluster": 9.3}, "spread_in_decades": 0.3}, {"celsius": 1000, "log10_per_second": {"r²SCAN+rVV10": null, "HSE06-D3(BJ)": 9.4, "rev-vdW-DF2": null, "RPBE": null, "ωB97M-V on a cluster": 9.6}}]}, {"of": "Backwards from the path's end over the saddle.", "rates": [{"celsius": 400, "log10_per_second": {"r²SCAN+rVV10": -1.5, "HSE06-D3(BJ)": -1.7, "rev-vdW-DF2": -0.6, "RPBE": -1.0, "ωB97M-V on a cluster": -1.2}, "spread_in_decades": 1.1}, {"celsius": 600, "log10_per_second": {"r²SCAN+rVV10": 1.7, "HSE06-D3(BJ)": 1.6, "rev-vdW-DF2": 2.4, "RPBE": 2.1, "ωB97M-V on a cluster": 2.0}, "spread_in_decades": 0.8}, {"celsius": 800, "log10_per_second": {"r²SCAN+rVV10": 3.7, "HSE06-D3(BJ)": 3.6, "rev-vdW-DF2": 4.3, "RPBE": 4.1, "ωB97M-V on a cluster": 3.9}, "spread_in_decades": 0.7}, {"celsius": 1000, "log10_per_second": {"r²SCAN+rVV10": 5.1, "HSE06-D3(BJ)": 5.0, "rev-vdW-DF2": 5.6, "RPBE": 5.4, "ωB97M-V on a cluster": 5.3}, "spread_in_decades": 0.6}]}]}, "notes": ["HSE06-D3(BJ)'s exact exchange is on VASP's coarser grid (PRECFOCK = Fast). "], "states": {"about": "All of these are r²SCAN+rVV10's, unless a key names another method. An atom's number is its place in the cell, and a bonded neighbour is any atom within about 1.3 times the sum of the covalent radii, which at a saddle can be a mere contact. Energies count from the surface before the step, with any arriving gas far away. An imaginary wavenumber is from DFT's curvature along a direction that the optimiser's model gave, so its size is roughly a lower limit. A slab's gap and edges are those of the whole thin slab at its k-points, surface states and underside included, so they aren't the material's own. Those points omit Γ, so they can overstate even the slab's gap, and serve only to compare states. Where a molecule has no bound empty level, its LUMO is a state of its box. The dipole is the whole cell's, and is positive where its positive end is on top. Bader's charges are left out where their basins were doubtful, and on a slab with covalent bonds between like atoms, where their signs can mislead. Hirshfeld's are on another scale, and are usually several times smaller. ", "in_order": [{"state": "the surface before the step", "is": "a minimum", "bonded_neighbours_Å": {"Si11": "Si12 2.30, Si27 2.38, Si23 2.38", "Si12": "Si11 2.30, Si28 2.33, Si24 2.33"}, "hirshfeld_charges_e": {"Si11": -0.05, "Si12": 0.1}, "gap_eV": {"r²SCAN+rVV10": 1.16, "HSE06-D3(BJ)": 1.56}, "band_edges_from_the_vacuum_eV": {"r²SCAN+rVV10": {"highest_filled": -6.06, "lowest_empty": -4.9}, "HSE06-D3(BJ)": {"highest_filled": -6.31, "lowest_empty": -4.75}}, "dipole_e_Å": -1.1}, {"state": "the arriving gas", "is": "a molecule of SiF₄", "lengths_Å": {"Si159–F160": 1.56}, "bonded_neighbours_Å": {"Si159": "F163 1.56, F160 1.56, F161 1.56, F162 1.56", "F160": "Si159 1.56"}, "hirshfeld_charges_e": {"Si159": 0.7, "F160": -0.17}, "homo_lumo_gap_eV": {"r²SCAN+rVV10": 10.53, "HSE06-D3(BJ)": 11.53}}, {"state": "the path's start", "is": "a minimum", "energy_eV": -0.33, "lengths_Å": {"Si159–Si12": 4.07, "F160–Si11": 2.7, "Si159–F160": 1.58}, "bonded_neighbours_Å": {"Si11": "Si12 2.31, Si23 2.33, Si27 2.33", "Si12": "Si11 2.31, Si24 2.38, Si28 2.38", "Si159": "F161 1.56, F162 1.56, F163 1.56, F160 1.58", "F160": "Si159 1.58"}, "hirshfeld_charges_e": {"Si11": 0.11, "Si12": -0.06, "Si159": 0.66, "F160": -0.15}, "gap_eV": {"r²SCAN+rVV10": 1.3, "HSE06-D3(BJ)": 1.69}, "dipole_e_Å": -1.02}, {"state": "the saddle", "is": "a saddle", "energy_eV": 0.08, "lengths_Å": {"Si159–Si12": 2.84, "F160–Si11": 1.91, "Si159–F160": 1.72}, "angles_deg": {"F160–Si159–Si12": 79, "Si159–F160–Si11": 118}, "bonded_neighbours_Å": {"Si11": "F160 1.91, Si23 2.33, Si27 2.33, Si12 2.34", "Si12": "Si11 2.34, Si24 2.37, Si28 2.37, Si159 2.84", "Si159": "F161 1.57, F162 1.57, F163 1.58, F160 1.72, Si12 2.84", "F160": "Si159 1.72, Si11 1.91"}, "hirshfeld_charges_e": {"Si11": 0.13, "Si12": -0.06, "Si159": 0.57, "F160": -0.07}, "gap_eV": {"r²SCAN+rVV10": 1.71, "HSE06-D3(BJ)": 2.14}, "dipole_e_Å": -1.2}, {"state": "the path's end", "is": "a minimum", "energy_eV": -1.82, "lengths_Å": {"Si159–Si12": 2.33, "F160–Si11": 1.6, "Si159–F160": 3.86}, "bonded_neighbours_Å": {"Si11": "F160 1.60, Si23 2.36, Si27 2.36, Si12 2.41", "Si12": "Si159 2.33, Si24 2.36, Si28 2.36, Si11 2.41", "Si159": "F161 1.58, F163 1.58, F162 1.58, Si12 2.33", "F160": "Si11 1.60"}, "hirshfeld_charges_e": {"Si11": 0.19, "Si12": 0.0, "Si159": 0.48, "F160": -0.19}, "gap_eV": {"r²SCAN+rVV10": 1.84, "HSE06-D3(BJ)": 2.29}, "dipole_e_Å": -1.27}]}, "structures": {"about": "Positions in Å of the reacting groups and the atoms that hold them, with the vacuum along +z. The slab is periodic in its plane, so two bonded atoms may be printed a cell apart. The minima and saddles are r²SCAN+rVV10's.", "the path's start": "Si11 8.76 7.69 14.54; Si12 10.98 7.69 15.23; Si23 7.79 5.73 13.74; Si24 11.42 5.83 13.80; Si27 7.79 9.64 13.74; Si28 11.42 9.54 13.80; Si159 8.42 7.66 18.40; F160 7.67 7.65 17.01; F161 9.33 6.39 18.49; F162 9.29 8.95 18.50; F163 7.35 7.63 19.52", "the saddle": "Si11 8.60 7.69 14.66; Si12 10.88 7.69 15.15; Si23 7.78 5.71 13.74; Si24 11.43 5.81 13.81; Si27 7.78 9.66 13.74; Si28 11.43 9.57 13.81; Si159 9.50 7.68 17.63; F160 8.18 7.68 16.52; F161 10.22 6.30 17.83; F162 10.21 9.07 17.83; F163 8.50 7.68 18.86", "the path's end": "Si11 8.40 7.69 14.97; Si12 10.81 7.69 15.00; Si23 7.78 5.77 13.75; Si24 11.44 5.76 13.79; Si27 7.78 9.61 13.76; Si28 11.43 9.61 13.78; Si159 11.61 7.99 17.16; F160 7.82 7.68 16.47; F161 12.08 6.68 17.91; F162 12.86 8.96 17.11; F163 10.50 8.66 18.06"}, "run_times": ["relaxations with the learned potential PET-MAD and D3(BJ) (158 atoms): 81 s on 8 vCPUs (AMD EPYC).", "search for the step's paths with the learned potential PET-MAD and D3(BJ) (163 atoms): 2,341 s on 16 vCPUs (AMD EPYC).", "single points of a molecule or a capped cluster in HSE06-D3(BJ), ωB97M-V, r²SCAN+rVV10, in a triple-zeta basis, in PySCF, 2 runs (5 to 21 atoms): 31 to 284 s each on 8 vCPUs (AMD EPYC, Intel Xeon).", "single points of a molecule or a capped cluster in HSE06-D3(BJ), ωB97M-V, r²SCAN+rVV10, in a triple-zeta basis, in PySCF, 3 runs (26 atoms): 269 to 286 s each on 16 vCPUs (AMD EPYC)."]}